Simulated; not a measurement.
{"formula": "ReB2", "space_group": "P6_3/mmc", "property": "sound speeds, the Debye temperature, and rough estimates of the thermal conductivity", "method": {"name": "Christoffel's equation for sound, starting from the crystal as relaxed in r²SCAN+D4", "program": "dft", "run_in": "r²SCAN+D4", "by_quantity": ["Debye temperature, longitudinal speed of sound, transverse speed of sound: r²SCAN+D4, from the elastic constants"], "in_general": "The elastic constants, from strained cells in the ground state's own method, give the speeds and the Debye temperature. Cahill's model gives the conductivity of a glass, and Slack's formula a rough one for the crystal, with no scattering calculated and the anharmonicity guessed from Poisson's ratio. In our test on 51 measured crystals, with r²SCAN's elastic constants, Slack's was typically off by a factor of 2.6, either way. The ground state's own program gives the stresses. Our own scripts fit the elastic constants to them, and apply the published formulas."}, "structure": {"cell": {"a": 2.896, "c": 7.447}, "sites": [["Re", "2c", "1/3", "2/3", 0.25], ["B", "4f", "1/3", "2/3", 0.5481]], "relaxed_in": "r²SCAN+D4", "starting_structure": "a measured one from the Crystallography Open Database"}, "values": {"longitudinal_sound_speed_of_a_polycrystal_in_km/s": 7.69, "shear_sound_speed_of_a_polycrystal_in_km/s": 4.82, "Debye_mean_of_the_sound_speeds_in_km/s": 5.27, "highest_sound_speed_in_any_direction_in_km/s": 9.25, "lowest_sound_speed_in_any_direction_in_km/s": 4.52, "acoustic_impedance_of_a_polycrystal_in_MRayl": 98.1, "Debye_temperature_from_the_elastic_constants_in_K": 754, "least_lattice_thermal_conductivity_at_300_K_by_Cahill's_model_in_W/(m_K)": 1.62, "lattice_thermal_conductivity_at_300_K_by_Slack's_formula_in_W/(m_K)": null}, "notes_on_the_results": {"notes": ["Sound, from the elastic constants by the DFT code's r²SCAN+D4: in a polycrystal 7.69 km/s lengthwise and 4.82 in shear, from a bulk modulus of 360 GPa, a shear modulus of 296 GPa and a density of 12.76 g/cm³. Its acoustic impedance is 98.1 MRayl.", "The three waves' speeds in km/s are 7.32, 4.71 and 4.52 along a; 9.25, 4.71 and 4.71 along c. Over all directions they range from 4.52 to 9.25.", "Debye temperature: 754 K, from a mean speed of 5.27 km/s, which is over the single crystal's directions and weights the slowest waves most.", "Cahill's model gives 1.62 W/(m K) at 300 K for the conductivity that its lattice would have as a glass, which is roughly the least that it could have.", "In r²SCAN+D4 it is a metal, whose electrons carry and scatter heat, so Slack's estimate is left out.", "A scan of these strained cells with the program dftd4 found no sharp step in D4."]}, "run_times": {"this_calculation": ["r²SCAN+D4 relaxation in a fixed cell for the elastic constants, 5 runs (6 atoms, 4,761 k-points): from 5 s (3 steps) to 44 s (4 steps) on 16 vCPUs, summing to 1.9 min.", "dftd4, D4 dispersion coefficients under strain (6 atoms): 1 s on 4 vCPUs (AMD EPYC).", "Together these used 30 vCPU-minutes."]}}